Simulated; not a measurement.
{"reaction": "[Cd(C₂H₈N₂)(H₂O)₄]²⁺ ⇌ [Cd(C₂H₈N₂)(OH)(H₂O)₃]⁺ + H⁺", "what": "Loss of a proton from Cd(II) with 1 × ethylenediamine, at a net charge of +2", "ligand": {"name": "ethylenediamine", "as_a_neutral_molecule": "C₂H₈N₂", "SMILES_without_its_movable_protons,_and_with_its_donors_numbered": "[NH2:1]CC[NH2:2]"}, "about": "An equilibrium in water at 25 °C and infinite dilution, of the sort that decides what wet etches, cleans and polishes dissolve and keep in solution. A complex here has one central atom, and is given in its lowest form found, with whatever number of bound waters that has. Ions and ligands are crossed to fill series, so many of these species would really precipitate, polymerise or react further, or form too slowly to be seen, and none of that is considered.", "series": ["Loss of a proton from M(II) with 1 × ethylenediamine, at a net charge of +2", "Loss of a proton from Cd(II) with 1 × L, at a net charge of +2", "Loss of a proton from Cd(II) with n × ethylenediamine, at a net charge of +2", "Loss of a proton from Cd(II) with 1 × ethylenediamine, at a net charge of q"], "method": {"solvent": "There are two models of the water, both inside a continuum. The fuller one gives each solute 12 explicit outer waters, beyond any that are bound to its centre. The other has no outer waters. The continuum has no hydrogen bonds, and hydrates small or highly charged ions too weakly, so without outer waters a reaction that neutralises charge is often too favourable by many powers of ten.", "structures": "The learned potential OrbMol-v2, with a cheap continuum and corrections from DFT, searched the number of bound waters, the donors, the protons' places, the shape and the conformation. The lowest forms were then relaxed in B3LYP-D4 by PySCF, in C-PCM water with SMD's radii, with def2-SVP on H to F, def2-TZVP on heavier atoms (less the main groups' f functions), and diffuse functions on N, chalcogens and halogens. They were ranked by their free energy in ωB97M-V, the main method, less 8 kJ/mol for each bound water, which is our estimate of its gain from outer waters. The lowest was given outer waters, as were any close second and any likely form with one or two more bound waters, which may last only among outer ones. The lowest of those was then taken, by that method and the potential's vibrations, or by DFT's own where those were in doubt. It's used in every method. The model with no outer waters uses the form from which that cluster was begun, which needn't be its own lowest. Except under its clusters, a species is described below as it is with no outer waters.", "outer_waters": "The learned potential searched about 250 arrangements of the outer waters on that form, and B3LYP-D4 relaxed the whole of the likeliest cluster in which the solute keeps its protons and ligands. Its vibrations are from one-sided differences of DFT's forces, less the potential's estimate of their anharmonic error. A solute X has the chemical potential of X(H₂O)₁₂, less that of (H₂O)₁₂ at a twelfth of the liquid's concentration. One minimum so stands for the liquid's many arrangements. Bound waters may come off as it relaxes, which leaves more than 12 outer ones, and those further ones are subtracted at water's own chemical potential. The solute's conformation isn't searched again among the waters, so it may keep an inner hydrogen bond that they would really open. A free ligand, or an ion with only water's ligands, usually has the mean of two or three independent searches. Any CCSD(T) value with outer waters is ωB97M-V's, plus what CCSD(T) changes in the reaction without them, in which each proton is for this counted as H₃O⁺ less H₂O. There is none if a species has another form among the waters.", "free_energies": "All methods share the terms for nuclear motion: a rigid rotor with B3LYP-D4's unscaled harmonic vibrations, from differences of its forces, with Grimme's free-rotor entropy for modes under about 100 cm⁻¹. Small imaginary wavenumbers, which waters' nearly free turns often give, count as real. The terms include the spin's multiplicity and the symmetry number, which for a complex and its clusters is that of its donors on the nearest ideal polyhedron, halved if it's chiral and its ligand isn't. A linear complex has the whole molecule's, if that is larger. Other forms, conformers and orbital degeneracy aren't counted. Solutes are at 1 mol/L, and water is the pure liquid.", "energies": "Final energies are single points by PySCF, in the def2-TZVPD basis with density fitting, in SMD's continuum of water at 25 °C, with SMD18's radii for Br and I and at least 2 Å for each metal. Elements past Kr have def2's scalar-relativistic core potentials, and there is no other relativity, no spin–orbit coupling and no counterpoise correction. The second continuum is C-PCM, with 1.2 times the van der Waals radii (1.32 Å for H, and at least 2.4 Å for metals) and no surface tensions. The values in a vacuum are on the same structures. There most ions with two or more negative charges don't bind their last electrons, which only the basis holds in. CCSD(T) is a composite estimate of its basis limit in a vacuum, with ωB97M-V's solvation energy added: Hartree–Fock in quadruple zeta, MP2's correlation extrapolated from triple and quadruple zeta (both by PySCF), and Psi4's DLPNO-CCSD(T) less its local MP2 in triple zeta, with its normal cut-offs, but for a tight one on pairs and looser ones on triples. The bases are jun-cc-pV(n+d)Z for H, B to F and Al to Cl, cc-pwCVnZ for the d block, and aug-cc-pwCVnZ less its highest diffuse shell for the heavier p block, with core potentials from Cu on. The d block's outer cores and the heavier p block's d shells are correlated, and other cores are frozen. On 14 small reactions of ours, the local approximation was 0.014 eV (0.6% of their mean size) from canonical CCSD(T) on average, and at most 0.04 eV (3%), and bound every complex a little too weakly.", "water": "With outer waters, a water molecule's chemical potential is the step from (H₂O)₁₂ to (H₂O)₁₃, by the means of about 16 searches of each. Without them, it's that of one molecule in the continuum, at 55.34 mol/L.", "protons": "With outer waters, the proton's chemical potential is calculated, as the step from (H₂O)₁₂ to H⁺(H₂O)₁₂. Without them it isn't calculated: its hydration free energy is −1112.5 kJ/mol, which Tissandier and colleagues derived from measurements (as given by Kelly, Cramer and Truhlar, J. Phys. Chem. B 111, 408).", "properties": "Charges, spins and Wiberg's bond orders are of ωB97M-V's orbitals in SMD, in intrinsic atomic orbitals that are built on the free atoms' Hartree–Fock orbitals. The frontier levels are that calculation's too, where the lowest empty one is often a diffuse state, and the dipole is about the centre of mass.", "tests": "Of 464 species that were searched again with twice the starts, 13 came out over 14 kJ/mol lower with outer waters, which is 2.5 powers of ten in a constant, and 13 as much higher. The largest fall was 25 kJ/mol. Of 925 searches of outer waters on ions that had several, 1 ended over 25 kJ/mol above their middle one, or the lower of two. Such a stray is left out, but wouldn't be noticed in a complex with a ligand, which nearly always has only one. In 189 reactions with no outer waters, ωB97M-V/def2-QZVPPD was 2.9 kJ/mol from the main method on average (4.2% of their free energies' mean size). In 189 reactions with no outer waters, ωB97M-V by Psi4 was 0.9 kJ/mol from the main method on average (1.3% of their free energies' mean size).", "runs": "The runs below include those on rival forms, whose warnings needn't apply to the forms that are used."}, "results": [{"model": "with 12 outer waters", "equation": "[Cd(C₂H₈N₂)(H₂O)₄]²⁺ ⇌ [Cd(C₂H₈N₂)(OH)(H₂O)₃]⁺ + H⁺", "known_error": "Against 183 pKa values of complexes and oxoacids that were measured, or follow from measured constants, ωB97M-V's values with 12 outer waters were 1.6 powers of ten off on average (26% of their mean size), with a mean error of −0.3. The other methods' average misses were: PBE0-D3(BJ) 2.2, r²SCAN-D4 2.6, CCSD(T) 2.1 (on 81). Between like-charged cases that differ only in the ion or the ligand, the 1548 changes were off by 55% of their measured mean size, and 90% of the 1221 of a power of ten or more had the right sign. Within one oxidation state, the 563 changes were off by 80% of their measured mean size, and 85% of the 362 of a power of ten or more had the right sign. The check of ωB97M-V, whose marks were 2 powers of ten, 50% and 85%, was missed. For the 27 with this case's charges, the mean error was −0.4, with a standard deviation of 1.6. For the 7 with this ion, the mean error was −0.4, with a standard deviation of 1.8. Too few have this ligand to give an error for those.", "scatter": "Independent searches of one solute's outer waters scatter by about 6 kJ/mol, which here is a standard deviation of about 1.4 in the value.", "pKa": {"ωB97M-V": 8.8, "PBE0-D3(BJ)": 7.1, "r²SCAN-D4": 6.6}, "agreement": "The 3 methods agree in sign, and span 2.2, or 25% of ωB97M-V's value. They share the structures and the model of the water, whose errors aren't in that spread."}, {"model": "with no outer waters", "equation": "[Cd(C₂H₈N₂)(H₂O)₄]²⁺ ⇌ [Cd(C₂H₈N₂)(OH)(H₂O)₂]⁺ + H₂O + H⁺", "known_error": "Against 184 pKa values of complexes and oxoacids that were measured, or follow from measured constants, ωB97M-V's values with no outer waters were 3.7 powers of ten off on average (61% of their mean size), with a mean error of −1.6. The other methods' average misses were: PBE0-D3(BJ) 3.7, r²SCAN-D4 3.6, LC-ωPBE-D3(BJ) 3.8, CCSD(T) 4.3 (on 98). Between like-charged cases that differ only in the ion or the ligand, the 1583 changes were off by 91% of their measured mean size, and 87% of the 1256 of a power of ten or more had the right sign. Within one oxidation state, the 564 changes were off by 118% of their measured mean size, and 85% of the 363 of a power of ten or more had the right sign. The check of ωB97M-V, whose marks were 2 powers of ten, 50% and 85%, was missed. For the 27 with this case's charges, the mean error was −3.1, with a standard deviation of 2.6. For the 7 with this ion, the mean error was +0.0, with a standard deviation of 1.5. Too few have this ligand to give an error for those.", "pKa": {"ωB97M-V": 9.2, "PBE0-D3(BJ)": 11.4, "r²SCAN-D4": 10.7, "LC-ωPBE-D3(BJ)": 11.5, "CCSD(T)": 9.8}, "agreement": "The 5 methods agree in sign, and span 2.3, or 25% of ωB97M-V's value. They share the structures and the model of the water, whose errors aren't in that spread.", "in_another_continuum": {"ωB97M-V in C-PCM": 9.4}}], "free_energy's_parts_kJ_per_mol": {"ωB97M-V energy in a vacuum": 780.4, "ωB97M-V SMD solvation": 464.2, "the protons' cited hydration": -1112.5, "B3LYP-D4 nuclear motion, with spin and symmetry": -79.5, "total with no outer waters": 52.6, "ωB97M-V change to the model with outer waters": -2.1, "total with 12 outer waters": 50.5}, "second_search": {"about": "The species were searched again, with twice the starts and other random numbers, and their outer waters once more. The record's other values are the first search's.", "equation": "[Cd(C₂H₈N₂)(H₂O)₄]²⁺ ⇌ [Cd(C₂H₈N₂)(OH)(H₂O)₃]⁺ + H⁺", "ωB97M-V's pKa": {"with 12 outer waters": 9.7, "with no outer waters": 8.7}, "ωB97M-V_free_energy_above_the_first_search's_form_with_no_outer_waters_kJ_per_mol": {"[Cd(C₂H₈N₂)(H₂O)₄]²⁺": -1.2, "[Cd(C₂H₈N₂)(OH)(H₂O)₂]⁺": -3.9}}, "species": [{"species": "[Cd(C₂H₈N₂)(H₂O)₄]²⁺", "spin": "singlet", "coordination_number": 6, "shape": "octahedral", "opposite_each_other": ["H₂O and H₂O", "H₂O and amine N of C₂H₈N₂", "H₂O and amine N of C₂H₈N₂"], "bonds_to_the_centre": [{"donor": "amine N of C₂H₈N₂", "B3LYP-D4_lengths_Å": [2.328, 2.332], "ωB97M-V_bond_orders": [0.16, 0.16]}, {"donor": "H₂O", "B3LYP-D4_lengths_Å": [2.366, 2.366, 2.402, 2.409], "ωB97M-V_bond_orders": [0.1, 0.1, 0.08, 0.08]}], "ωB97M-V_charges_e": {"Cd": 1.55, "C₂H₈N₂": 0.22, "H₂O, on average": 0.06}, "most_positive_proton": {"on": "O", "ωB97M-V_charge_e": 0.431, "B3LYP-D4_bond_length_Å": 0.971}, "ωB97M-V_levels_eV": {"highest filled": -10.159, "lowest empty": 0.399}, "ωB97M-V_dipole_D": 3.42, "ωB97M-V_SMD_solvation_energy_kJ_per_mol": -828.5, "CCSD_T1_diagnostic": 0.0098, "B3LYP-D4_zero_point_energy_kJ_per_mol": 549.3, "symmetry_number": 2, "searched": {"relaxations by the learned potential": 528, "constitutions ranked by DFT": 41, "forms that DFT began to relax": 12}, "other_forms": [{"form": "[Cd(C₂H₈N₂)(H₂O)₃]²⁺", "spin": "singlet", "shape": "trigonal bipyramidal", "donors": {"amine N of C₂H₈N₂": 2, "H₂O": 3}, "free_energy_above_it_with_no_outer_waters_kJ_per_mol": {"ωB97M-V": 7.1, "PBE0-D3(BJ)": 4.3, "r²SCAN-D4": 9.5, "LC-ωPBE-D3(BJ)": 3.5}}, {"form": "[Cd(C₂H₈N₂)(H₂O)₂]²⁺", "spin": "singlet", "shape": "tetrahedral", "donors": {"amine N of C₂H₈N₂": 2, "H₂O": 2}, "free_energy_above_it_with_no_outer_waters_kJ_per_mol": {"ωB97M-V": 20.1, "PBE0-D3(BJ)": 15.5, "r²SCAN-D4": 26.8, "LC-ωPBE-D3(BJ)": 13.0}}], "B3LYP-D4_harmonic_wavenumbers_cm⁻¹": "78i 36 41 50 56 59 65 69 81 82 88 105 128 190 206 213 240 278 278 286 366 375 384 395 412 445 459 466 477 489 521 599 869 871 959 992 1002 1069 1096 1117 1268 1303 1336 1387 1417 1455 1463 1571 1574 1576 1576 1585 1587 3048 3052 3101 3112 3489 3490 3564 3566 3751 3752 3753 3754 3828 3828 3829 3831", "B3LYP-D4_atoms_Å": "Cd 0.000 0.000 0.000; N 0.137 0.982 2.107; C -0.653 2.229 2.053; C -0.396 2.984 0.751; N -0.768 2.162 -0.419; H 1.114 1.185 2.332; H -0.209 0.363 2.842; H -0.423 2.890 2.904; H -1.718 1.957 2.119; H -0.951 3.935 0.770; H 0.676 3.224 0.668; H -1.783 2.151 -0.542; H -0.374 2.552 -1.278; O 0.801 -2.180 0.453; O -0.209 -0.805 -2.215; O -2.155 -0.965 0.478; O 2.288 0.438 -0.587; H 1.700 -2.176 0.820; H 0.259 -2.635 1.119; H -0.968 -0.423 -2.686; H -0.351 -1.765 -2.245; H -2.693 -0.352 1.004; H -2.673 -1.121 -0.329; H 2.404 0.459 -1.551; H 2.564 1.318 -0.284", "forms_compared_with_outer_waters": {"about": "Each is from its own search, and as DFT left it. Their free energies are by ωB97M-V and the learned potential's vibrations, and are unsure by about 10 kJ/mol. ", "forms": [{"form": "[Cd(C₂H₈N₂)(H₂O)₄]²⁺", "spin": "singlet", "shape": "octahedral", "donors": {"amine N of C₂H₈N₂": 2, "H₂O": 4}, "free_energy_kJ_per_mol": 0}, {"form": "[Cd(C₂H₈N₂)(H₂O)₄]²⁺", "spin": "singlet", "shape": "trigonal prismatic", "donors": {"amine N of C₂H₈N₂": 2, "H₂O": 4}, "free_energy_kJ_per_mol": 2}]}, "its_clusters_with_outer_waters": [{"hydrogen_bonds_given_to_the_outer_waters": 10, "hydrogen_bonds_taken_from_them": 4, "ωB97M-V_charge_on_them_e": 0.38, "B3LYP-D4_bonds_to_the_centre_Å": {"amine N of C₂H₈N₂": [2.335, 2.349], "H₂O": [2.361, 2.363, 2.395, 2.435]}, "ωB97M-V_chemical_potential_less_that_with_no_outer_waters_kJ_per_mol": -7.6}], "the_first_cluster's_B3LYP-D4_atoms_Å": "Cd 0.000 0.000 0.000; N 0.153 0.542 2.266; C -0.721 1.699 2.531; C -0.712 2.690 1.367; N -1.159 2.040 0.121; H 1.133 0.773 2.451; H -0.097 -0.247 2.867; H -0.423 2.230 3.451; H -1.744 1.325 2.682; H -1.347 3.553 1.627; H 0.309 3.066 1.204; H -2.170 1.889 0.136; H -0.958 2.625 -0.690; O 1.327 -1.956 0.027; O -0.267 -0.176 -2.339; O -1.888 -1.458 0.211; O 2.043 1.262 -0.403; H 2.224 -1.806 0.422; H 0.848 -2.617 0.587; H -0.142 0.705 -2.787; H 0.435 -0.783 -2.667; H -2.488 -1.188 0.952; H -2.398 -1.406 -0.633; H 2.676 0.764 -0.974; H 2.485 1.312 0.479; O 3.228 0.990 2.057; H 4.004 1.525 2.281; H 3.584 0.128 1.727; O -0.434 -3.424 1.446; H -0.622 -4.383 1.314; H -1.096 -2.923 0.916; O 3.787 -0.313 -1.823; H 4.421 0.018 -2.476; H 3.189 -0.937 -2.300; O 5.595 -3.324 1.504; H 5.605 -4.070 0.884; H 6.522 -3.042 1.558; O -3.228 -0.862 2.501; H -2.503 -1.261 3.042; H -4.000 -1.427 2.655; O -2.854 -1.077 -2.307; H -2.983 -1.860 -2.863; H -1.931 -0.775 -2.490; O -0.007 2.242 -3.485; H -0.877 2.640 -3.637; H 0.437 2.827 -2.819; O 1.390 3.623 -1.588; H 0.856 4.142 -0.967; H 1.654 2.811 -1.085; O -1.001 -1.956 3.688; H -0.757 -2.609 2.988; H -1.052 -2.460 4.514; O 3.853 -1.325 0.775; H 4.503 -2.033 0.998; H 4.066 -1.018 -0.133; O 1.774 -1.972 -2.642; H 1.801 -2.809 -3.129; H 1.598 -2.198 -1.695; O -0.853 -6.134 1.146; H -1.651 -6.451 1.600; H -0.974 -6.411 0.224"}, {"species": "[Cd(C₂H₈N₂)(OH)(H₂O)₂]⁺", "spin": "singlet", "coordination_number": 5, "shape": "distorted trigonal bipyramidal", "opposite_each_other": ["H₂O and amine N of C₂H₈N₂"], "bonds_to_the_centre": [{"donor": "amine N of C₂H₈N₂", "B3LYP-D4_lengths_Å": [2.308, 2.36], "ωB97M-V_bond_orders": [0.17, 0.15]}, {"donor": "OH", "B3LYP-D4_lengths_Å": [2.127], "ωB97M-V_bond_orders": [0.27]}, {"donor": "H₂O", "B3LYP-D4_lengths_Å": [2.403, 2.492], "ωB97M-V_bond_orders": [0.07, 0.06]}], "ωB97M-V_charges_e": {"Cd": 1.52, "C₂H₈N₂": 0.22, "OH": -0.82, "H₂O, on average": 0.04}, "most_positive_proton": {"on": "O", "ωB97M-V_charge_e": 0.428, "B3LYP-D4_bond_length_Å": 0.971}, "ωB97M-V_levels_eV": {"highest filled": -9.868, "lowest empty": 0.575}, "ωB97M-V_dipole_D": 9.61, "ωB97M-V_SMD_solvation_energy_kJ_per_mol": -333.5, "CCSD_T1_diagnostic": 0.0119, "B3LYP-D4_zero_point_energy_kJ_per_mol": 454.5, "symmetry_number": 0.5, "searched": {"relaxations by the learned potential": 176, "constitutions ranked by DFT": 15, "forms that DFT began to relax": 9}, "other_forms": [{"form": "[Cd(C₂H₈N₂)(OH)(H₂O)]⁺", "spin": "singlet", "shape": "tetrahedral", "donors": {"amine N of C₂H₈N₂": 2, "OH": 1, "H₂O": 1}, "free_energy_above_it_with_no_outer_waters_kJ_per_mol": {"ωB97M-V": -2.4, "PBE0-D3(BJ)": -6.1, "r²SCAN-D4": -0.2, "LC-ωPBE-D3(BJ)": -6.9}}, {"form": "[Cd(C₂H₈N₂)(OH)]⁺", "spin": "singlet", "shape": "trigonal planar", "donors": {"amine N of C₂H₈N₂": 2, "OH": 1}, "free_energy_above_it_with_no_outer_waters_kJ_per_mol": {"ωB97M-V": 12.9, "PBE0-D3(BJ)": 5.8, "r²SCAN-D4": 16.6, "LC-ωPBE-D3(BJ)": 5.9}}], "B3LYP-D4_harmonic_wavenumbers_cm⁻¹": "36 47 52 70 85 93 96 109 125 129 176 201 235 258 285 340 364 405 412 429 449 459 513 596 678 870 873 960 986 1004 1070 1098 1116 1267 1302 1336 1386 1416 1454 1462 1574 1577 1584 1586 3046 3053 3100 3113 3487 3491 3562 3567 3758 3762 3807 3835 3839", "B3LYP-D4_atoms_Å": "Cd 0.000 0.000 0.000; N 0.485 -0.612 2.172; C 0.221 -2.056 2.329; C 0.715 -2.832 1.110; N 0.049 -2.356 -0.116; H -0.052 -0.066 2.849; H 1.471 -0.405 2.351; H 0.704 -2.457 3.235; H -0.866 -2.191 2.439; H 1.799 -2.680 0.989; H 0.545 -3.909 1.277; H 0.541 -2.682 -0.950; H -0.903 -2.725 -0.175; O -1.471 1.026 -1.144; O 0.897 2.253 0.571; O 2.152 -0.038 -1.069; H -2.061 0.368 -1.540; H 0.168 2.888 0.651; H 1.338 2.275 1.435; H 2.391 0.831 -1.429; H 2.177 -0.640 -1.830", "forms_compared_with_outer_waters": {"about": "Each is from its own search, and as DFT left it. Their free energies are by ωB97M-V and the learned potential's vibrations, and are unsure by about 10 kJ/mol. ", "forms": [{"form": "[Cd(C₂H₈N₂)(OH)(H₂O)₃]⁺", "spin": "singlet", "shape": "octahedral", "donors": {"amine N of C₂H₈N₂": 2, "OH": 1, "H₂O": 3}, "free_energy_kJ_per_mol": 0}, {"form": "[Cd(C₂H₈N₂)(OH)(H₂O)₂]⁺", "spin": "singlet", "shape": "square pyramidal", "donors": {"amine N of C₂H₈N₂": 2, "OH": 1, "H₂O": 2}, "free_energy_kJ_per_mol": 5}, {"form": "[Cd(C₂H₈N₂)(OH)(H₂O)₂]⁺", "spin": "singlet", "shape": "trigonal bipyramidal", "donors": {"amine N of C₂H₈N₂": 2, "OH": 1, "H₂O": 2}, "free_energy_kJ_per_mol": 21}]}, "its_clusters_with_outer_waters": [{"its_form_in_this_cluster": {"form": "[Cd(C₂H₈N₂)(OH)(H₂O)₃]⁺", "spin": "singlet", "shape": "octahedral", "donors": {"amine N of C₂H₈N₂": 2, "OH": 1, "H₂O": 3}}, "hydrogen_bonds_given_to_the_outer_waters": 8, "hydrogen_bonds_taken_from_them": 5, "ωB97M-V_charge_on_them_e": 0.02, "B3LYP-D4_bonds_to_the_centre_Å": {"amine N of C₂H₈N₂": [2.331, 2.354], "OH": [2.24], "H₂O": [2.425, 2.46, 2.5]}, "ωB97M-V_chemical_potential_less_that_with_no_outer_waters_kJ_per_mol": -25.8}], "the_first_cluster's_B3LYP-D4_atoms_Å": "Cd 0.000 0.000 0.000; N 0.360 2.031 -1.088; C 1.807 2.178 -1.323; C 2.608 1.718 -0.104; N 2.324 0.311 0.214; H 0.019 2.777 -0.478; H -0.170 2.105 -1.958; H 2.075 1.562 -2.195; H 2.076 3.221 -1.558; H 2.331 2.330 0.770; H 3.681 1.888 -0.299; H 2.656 0.051 1.148; H 2.784 -0.307 -0.460; O -0.410 -1.833 1.220; O -0.729 1.350 1.973; O 0.315 -1.284 -2.033; O -2.431 0.077 -0.368; H 0.334 -1.960 1.827; H -1.104 2.207 1.643; H -1.486 0.800 2.274; H -0.318 -1.003 -2.739; H 0.039 -2.186 -1.739; H -2.747 -0.217 0.517; H -2.829 -0.536 -1.033; O -4.114 -2.176 4.050; H -5.052 -2.208 3.801; H -4.114 -1.801 4.945; O -1.533 -0.400 -3.840; H -1.502 -0.776 -4.733; H -2.320 -0.813 -3.400; O -2.993 2.638 -1.180; H -2.516 2.659 -2.039; H -2.861 1.711 -0.866; O -2.934 -4.045 -1.684; H -2.039 -3.923 -1.268; H -3.500 -4.390 -0.977; O -2.549 -0.701 2.257; H -3.097 -1.219 2.886; H -1.763 -1.268 1.989; O 1.324 1.543 3.744; H 0.564 1.520 3.109; H 1.818 2.344 3.513; O -1.589 3.689 0.880; H -2.148 3.404 0.109; H -2.146 4.281 1.407; O 3.024 -1.226 -2.575; H 2.048 -1.228 -2.434; H 3.215 -0.344 -2.928; O 2.754 -0.711 3.077; H 2.279 0.106 3.371; H 3.601 -0.689 3.545; O -0.477 -3.527 -0.707; H -0.430 -2.928 0.127; H 0.146 -4.255 -0.564; O -3.486 -1.496 -2.328; H -3.356 -2.461 -2.111; H -4.428 -1.383 -2.521; O -1.734 2.349 -3.663; H -1.626 1.375 -3.784; H -0.937 2.749 -4.039"}], "run_times": ["a search by a learned potential (OrbMol-v2, with a cheap continuum), with single points by B3LYP-D4 in C-PCM water in PySCF, 2 runs (3 to 31 atoms): 18 to 471 s each on 8 vCPUs (AMD EPYC).", "relaxation of the likeliest forms by B3LYP-D4 in C-PCM water, in PySCF, 7 runs (25 to 31 atoms): 151 to 1,253 s each on 8 vCPUs (AMD EPYC, Intel Xeon).", "a search by a learned potential (OrbMol-v2, with a cheap continuum), with single points and forces by B3LYP-D4 in C-PCM water in PySCF, 3 runs (30 to 31 atoms): 450 to 596 s each on 8 vCPUs (AMD EPYC, Intel Xeon).", "relaxation of the likeliest forms by B3LYP-D4 in C-PCM water, in PySCF (3 atoms): 17 s on 4 vCPUs (AMD EPYC).", "vibrations by B3LYP-D4 in C-PCM water, in PySCF (3 atoms): 5 s on 4 vCPUs (AMD EPYC).", "def2-TZVPD single points in PySCF, in four functionals in SMD water, and in ωB97M-V also in C-PCM and a vacuum, 20 runs (3 to 31 atoms): 11 to 1,488 s each on 4 vCPUs (AMD EPYC, Intel Xeon).", "vibrations by B3LYP-D4 in C-PCM water, in PySCF, 13 runs (15 to 25 atoms): 114 to 734 s each on 16 vCPUs (AMD EPYC, Intel Xeon).", "a search for forms with more bound waters by a learned potential (OrbMol-v2, with a cheap continuum), with single points by B3LYP-D4 in C-PCM water in PySCF, 4 runs (27 to 28 atoms): 75 to 136 s each on 8 vCPUs (AMD EPYC, Intel Xeon).", "a search of outer waters by a learned potential (OrbMol-v2, with a cheap continuum), 9 runs (54 to 64 atoms): 826 to 1,693 s each on 32 vCPUs (AMD EPYC).", "relaxation with outer waters by B3LYP-D4 in C-PCM water, in PySCF, 9 runs (54 to 64 atoms): 689 to 1,793 s each on 16 vCPUs (AMD EPYC, Intel Xeon).", "def2-TZVPD single points in PySCF, in three functionals in SMD water, 6 runs (60 to 64 atoms): 742 to 1,267 s each on 32 vCPUs (AMD EPYC, Intel Xeon).", "vibrations with outer waters by B3LYP-D4 in C-PCM water, in PySCF, 12 runs (60 to 64 atoms): 1,673 to 2,879 s each on 32 vCPUs (AMD EPYC, Intel Xeon).", "def2-TZVPD single points in PySCF, in three functionals in SMD water, 3 runs (54 to 57 atoms): 1,017 to 1,205 s each on 16 vCPUs (AMD EPYC, Intel Xeon).", "a search by a learned potential (OrbMol-v2, with a cheap continuum), with single points and forces by B3LYP-D4 in C-PCM water in PySCF, 2 runs (30 to 31 atoms): 644 to 664 s each on 16 vCPUs (AMD EPYC)."]}